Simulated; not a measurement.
{"formula": "Ac3Cu2MnO9", "space_group": "P-3m1", "property": "effective masses", "method": {"name": "r²SCAN+U without spin–orbit coupling or phonons, as the bare bands' conductivity masses, averaged over each edge's carriers at 300 K", "program": "The DFT code and BoltzTraP2 26.3.1", "known_error": "Our tests don't cover masses that fail their checks, or that are from a gap under 0.1 eV."}, "notes": ["These masses can depend strongly on the U, and with the same U two codes differed by a quarter in one of our tests. Real carriers in such a crystal may hop as small polarons, which are left out.", "The remaining notes are on the crystal's structure and ground state.", "r²SCAN+U can choose the wrong magnetic order, or give one to a crystal that really has none."], "caution": "Some of these results are doubtful; see the notes after them.", "structure": {"cell": {"a": 5.548, "c": 6.809}, "sites": [["Cu", "2d", "1/3", "2/3", 0.3348], ["Mn", "1a", 0, 0, 0], ["Ac", "1b", 0, 0, 0.5], ["Ac", "2d", "1/3", "2/3", 0.8305], ["O", "3f", 0.5, 0, 0.5], ["O", "6i", 0.1622, 0.8378, 0.1614]], "relaxed_in": "r²SCAN+U (U = 1.7 eV on Mn)", "starting_structure": "a calculated one from the Alexandria database"}, "values": {"electron_mass_mₑ": null, "hole_mass_mₑ": null}, "ground_state": {"method": "r²SCAN+U", "program": "dft", "energy_above_hull_meV_per_atom": 0, "magnetic_order": "antiferromagnetic"}, "notes_on_the_results": {"notes": ["Carrier masses, by BoltzTraP2 on the DFT code's bands in r²SCAN+U without spin–orbit coupling, whose gap is 0.09 eV. They are averaged over the carriers in all of a band edge's valleys at 300 K, with one relaxation time, and over magnetic domains. The figures in these notes are only a guide, and aren't given as values.", "Electrons: 0.61 mₑ in the ab plane and 0.82 along c, with a harmonic mean of 0.67. Their density-of-states mass, with all bands and valleys, is 0.81 mₑ. At the edge's own wavevector, the next band of its spin lies 0.80 eV higher. Among the states within 0.1 eV of the edge, that vertical distance falls to about 0.39 eV.", "Holes: 0.24 mₑ in the ab plane and 0.36 along c, with a harmonic mean of 0.27. Their density-of-states mass, with all bands and valleys, is 0.63 mₑ. At the edge's own wavevector, the next band of its spin lies 0.81 eV lower. Among the states within 0.1 eV of the edge, that vertical distance falls to about 0.62 eV.", "The magnetic cell is twice as large as the crystal's primitive cell. That folds the bands, so the next band can be the same one, brought from another wavevector.", "With a gap under 0.1 eV the masses are unsure, since a slight error in the levels could close it, or change a light mass greatly.", "The remaining notes are on the crystal's structure and ground state.", "In its magnetic order, a distortion strains the crystal by up to 1.4% and shifts atoms by up to 0.04 Å, which is averaged out in the structure that is given.", "The ground state's band edges weren't searched for again with spin–orbit coupling, so its gap with that may be too wide.", "The crystal has moments on Cu, which has no U, and in our tests on such compounds so narrow a gap in r²SCAN+U was typically a seventh of HSE06's."]}, "run_times": {"this_property": ["r²SCAN+U single point with band energies, 6 runs (30 atoms, 120 k-points, spin-polarised): from 2.2 min (bands at 48 k-points) to 6.4 min (bands at 320 k-points) on 16 vCPUs, summing to 27 min.", "BoltzTraP2, band interpolation and Boltzmann transport (30 atoms, 8 bands, 805 irreducible k-points): 26 s on 4 vCPUs (Intel Xeon).", "Together these used 7.3 vCPU-hours."]}}